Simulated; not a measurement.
{"material": "amorphous Ge₇Te₅₄S₃₉", "nominal_atomic_percent": {"Ge": 7.0, "S": 39.0, "Te": 54.0}, "how_its_cells_were_made": "A learned potential (a NEP) cooled 6 melts of about 100 atoms (starting temperature 1200 K) at 0.7 K/ps, under 0.3 GPa, and another, PET-MAD, annealed them. VASP, in r²SCAN+rVV10 without spin, then relaxed each glass's atoms and volume at 0 K. The melts were cooled under a load, which was chosen to bring six trial glasses near their measured densities. So fast a quench leaves more disorder than a real glass has, and the composition may really crystallise or unmix.", "cell": "Number 4 of 6. One cell's values scatter about the glass's.", "atoms_in_the_cell": {"Ge": 7, "S": 39, "Te": 54}, "structure": {"method": "A learned potential's quench, last relaxed in r²SCAN+rVV10 by our DFT code.", "cubic_cell_side_angstrom": 14.671, "positions_angstrom": {"Ge": [[5.79, 11.06, 3.5], [0.33, 0.29, 12.23], [14.03, 0.99, 0.75], [3.07, 11.78, 4.34], [2.6, 1.66, 14.47], [4.28, 6.88, 12.65], [4.01, 4.22, 0.24]], "S": [[12.84, 2.49, 1.76], [4.05, 9.79, 4.15], [10.41, 14.47, 2.92], [6.72, 10.73, 1.55], [12.17, 2.13, 7.1], [9.67, 6.34, 0.46], [5.57, 5.37, 13.77], [1.61, 11.66, 14.55], [1.48, 0.76, 1.49], [14.0, 1.91, 13.36], [6.47, 3.3, 7.6], [3.59, 5.3, 2.13], [1.44, 10.6, 1.56], [5.71, 8.33, 11.75], [3.13, 5.92, 11.01], [7.48, 10.75, 4.94], [13.08, 10.46, 4.81], [0.69, 4.21, 8.71], [12.05, 13.23, 2.87], [3.37, 9.75, 10.0], [7.96, 7.33, 3.76], [10.42, 7.57, 8.93], [4.75, 13.05, 3.62], [0.97, 4.42, 5.0], [0.92, 2.5, 4.63], [4.93, 7.42, 8.17], [1.16, 11.92, 3.15], [8.13, 6.38, 7.12], [8.71, 0.34, 8.08], [4.86, 2.87, 11.18], [2.56, 0.3, 12.68], [2.46, 12.23, 6.46], [14.07, 13.02, 12.56], [2.86, 7.85, 14.01], [4.63, 2.89, 4.41], [4.69, 2.09, 0.48], [2.04, 3.76, 13.97], [6.41, 7.36, 2.44], [0.16, 0.76, 10.05]], "Te": [[9.43, 3.66, 9.49], [4.67, 9.39, 0.43], [2.08, 11.53, 10.81], [11.08, 6.97, 11.29], [10.04, 10.32, 13.68], [13.0, 5.1, 4.71], [9.43, 14.34, 5.69], [11.53, 4.36, 7.7], [4.26, 3.61, 6.64], [10.44, 4.49, 3.51], [10.61, 2.61, 11.76], [8.03, 14.54, 14.35], [5.29, 13.01, 10.03], [10.22, 9.83, 2.36], [7.64, 1.33, 4.44], [13.98, 7.41, 6.92], [12.84, 9.32, 10.68], [14.55, 11.12, 8.94], [13.44, 5.22, 9.97], [4.03, 11.68, 13.76], [4.97, 5.01, 9.7], [8.5, 13.12, 2.01], [3.15, 14.53, 6.66], [11.23, 13.21, 11.66], [8.4, 2.43, 0.96], [7.65, 11.66, 12.89], [6.49, 7.14, 5.75], [1.78, 2.61, 10.07], [5.66, 10.71, 8.66], [8.34, 8.01, 14.29], [0.64, 1.12, 6.78], [12.61, 9.52, 1.0], [6.37, 0.76, 8.33], [0.25, 8.86, 4.8], [10.96, 11.27, 7.6], [13.72, 14.18, 5.05], [12.53, 2.25, 4.42], [0.16, 8.89, 12.54], [2.86, 7.18, 7.03], [9.37, 9.75, 9.28], [8.6, 12.87, 10.57], [8.54, 3.77, 5.45], [7.03, 1.96, 11.28], [13.34, 6.92, 1.47], [12.23, 13.37, 9.11], [12.38, 5.73, 13.84], [5.71, 4.88, 3.21], [0.18, 6.1, 12.46], [7.05, 12.33, 6.69], [11.12, 9.08, 4.9], [7.87, 7.25, 11.58], [8.43, 3.73, 13.22], [1.16, 8.4, 8.86], [12.98, 13.24, 0.5]]}}, "density": {"method": "The volume that VASP's r²SCAN+rVV10 gave after the learned potential's quench.", "known_error": "It was about 4% under the measured density in 32 chalcogenide glasses and films.", "g_per_cm3": 4.55}, "thermal_conductivity": {"method": "Calculated by the harmonic theory of Allen and Feldman, in r²SCAN+rVV10 without spin, by our plane-wave PAW DFT code. That relaxed the cell's atoms again at its volume, to 0.003 eV/Å, and found its force constants by perturbation theory, at 300 eV and Γ. They were interpolated to 4×4×4 wavevectors. The long-ranged forces of the Born charges are left out in this cell, where the filled and empty levels at that k-point, which may be a defect's, lie within 0.5 eV, and the levels there are smeared by 0.05 eV. A mode's diffusivity sums its couplings to the others by the heat flux, and we gave that sum's delta function a Gaussian's standard deviation of 0.38 meV, which is four spacings of the lower half of the modes. The modes have Bose–Einstein statistics, and the structure is frozen at every temperature. Anharmonicity, the long free paths of sound waves, any electrons' heat and a film's interfaces are left out.", "known_error": "It usually reads low, and it failed its check on changes. For about 35 chalcogenide glasses and films at room temperature, it gave a median of about 0.75 of the measured value, and 0.6 to 1.15 for eight in ten. Most bulk selenides read about 0.7, as did Ge₂Sb₂Te₅, the best-measured film, while one laboratory's films and two Te-rich glasses mostly read high. It followed the changes among bulk Ge–Ga–Se glasses, but among like tellurides it did worse than assuming none. Other temperatures are unchecked, and many such glasses soften or crystallise below 600 K.", "cautions": ["Some of these results are doubtful; see the notes after them."], "at_300_k_w_per_m_k": 0.144, "along_x_y_and_z_at_300_k_w_per_m_k": [0.146, 0.125, 0.16], "by_temperature_w_per_m_k": {"100 K": 0.132, "150 K": 0.139, "200 K": 0.142, "250 K": 0.143, "300 K": 0.144, "400 K": 0.145, "500 K": 0.145, "600 K": 0.145}, "notes_on_the_results": {"cautions": ["In this cell, some interpolated modes away from Γ are imaginary, and are left out."]}}, "run_times": ["r²SCAN+rVV10 relaxation, perturbation theory and Allen–Feldman sums in our DFT code (100 atoms): 812 s on 16 vCPUs (AMD EPYC)."]}